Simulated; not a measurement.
{"formula": "CaPd5Sb2", "space_group": "Immm", "property": "optical response and colour of a metal", "method": {"name": "r²SCAN", "program": "dft", "known_error": "In our tests on 21 metals, its reflectance near 633 nm missed the measured one by 4 percentage points in the median, but by 19 to 28 in copper, TiN and AuAl₂, and in an earlier test by 38 in VN."}, "notes": ["The spectrum is that of independent particles, without local fields or spin–orbit coupling. The free electrons' damping isn't calculated, but taken as 0.1 eV. The transitions between bands are smeared by 0.1 eV, and their lifetimes, which would smooth peaks and dips, are left out.", "A reflectance is a flat surface's at normal incidence, and the colour is that of its mirror reflection in daylight. They and ε are means over polarisations. The film is free-standing and has that mean ε, and the sunlight is AM1.5G. The sphere is far smaller than the wavelength, and a value for a range is a mean over photon energy.", "The lowest plasmon is taken as the first energy at which ε₁ rises through zero with an ε₂ under 2, or under 5 if that zero is sharp. The strongest peak of energy loss can lie far higher. Over 8 eV ε₁ often grazes zero, so the plasmon can be many eV wide, and another zero could have counted. Its energy hasn't been tested against measurement."], "values": {"unscreened_plasma_energy_of_free_electrons_eV": 3.77, "least_unscreened_plasma_energy_over_polarisations_eV": 3.33, "polarisation_of_plasmon_and_onset": "along b", "lowest_plasmon_eV": 13.07, "interband_onset_eV": null, "reflectance_percent": {"450 nm": 44, "550 nm": 55, "633 nm": 57, "650 nm": 58}, "permittivity_at_633_nm": {"ε1": -5.5, "ε2": 15}, "interband_ε2": {"0.5 eV": 70, "0.75 eV": 44, "1 eV": 32, "1.25 eV": 21, "1.5 eV": 18, "2 eV": 14, "3 eV": 8.0, "5 eV": 5.2}, "plasmonic_quality_−ε1/ε2_at_633_nm": 0.37, "colour_CIELAB": {"L*": 79, "a*": -1, "b*": 10, "C*": 10}, "sunlight_absorbed_by_an_opaque_piece_percent": 40, "daylight_through_a_10_nm_film_percent": 34, "width_of_hyperbolic_range_eV": 0.0, "absorption_of_a_small_sphere_in_water_um2_per_um3": {"400 to 700 nm": 25, "700 to 1350 nm": 6.4}, "mean_interband_ε2_from_800_to_2500_nm": 34}, "structure": {"cell": {"a": 4.062, "b": 7.418, "c": 10.369}, "sites": [["Ca", "2a", 0, 0, 0], ["Pd", "2d", 0.5, 0, 0.5], ["Pd", "8l", 0, 0.1904, 0.3619], ["Sb", "4j", 0.5, 0, 0.2496]], "relaxed_in": "r²SCAN", "starting_structure": "a calculated one from the Alexandria database"}, "ground_state": {"method": "r²SCAN", "program": "dft", "energy_above_hull_meV_per_atom": 90, "magnetic_order": "none"}, "notes_on_the_results": {"notes": ["The free electrons' plasma energy is 3.77 eV (3.8 along a, 4.1 along b and 3.3 along c). The plasmon is given for light polarised along b, where the crystal conducts best. That polarisation's ε₁ first rises through zero at 4.13 eV, but with an ε₂ of 5.3 that is too damped to count as a plasmon. The lowest zero that is sharp, or has little loss, is the plasmon at 13.07 eV.", "For light polarised along b, the ε₂ of the transitions between bands is already over 1 at 0.3 eV, the lowest energy that is looked at, so no onset is given. A clear window, in which it stays under 1 just above the plasmon, is looked for only where the plasmon lies under 5 eV.", "At 633 nm, depending on the polarisation, it reflects 54% along a, 60% along b and 59% along c, a contrast of 6 points.", "The absorption of a small sphere of it in water has no strong, clear peak between 0.5 and 5 eV, but rises to 65 μm² per μm³ by 5 eV. The sphere's plasmon needs ε₁ near −3.5 and a small ε₂.", "From 6.07 eV to 8 eV, the highest that is looked at, ε₁ is negative for one polarisation and positive for another, and that is the widest of several such stretches. But to count as hyperbolic it has to be larger in size than ε₂ in both, and no such range is 0.05 eV wide. Within that stretch it comes nearest at 7.76 eV, where ε is 0.86 + 3.3i along a, 0.01 + 3.6i along b and −0.82 + 4.4i along c."]}, "run_times": {"this_property": ["r²SCAN single point with independent-particle optics (8 atoms, 432 k-points, 216-point k-mesh for the optics, 143 bands, k·p interpolation between the k-points): 94 s on 4 vCPUs (AMD EPYC)."]}}